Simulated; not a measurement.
{"formula": "InN", "space_group": "P6_3mc", "property": "the optical frequencies, with the atoms that move in each", "method": {"name": "lattice dynamics at Γ, starting from the crystal as relaxed in optB86b-vdW", "program": "VASP 6.6.1", "run_in": "optB86b-vdW", "as_run": ["VASP calculated the vibrations at Γ from displacements in optB86b-vdW, for the relaxed crystal."], "in_general": "The harmonic frequencies at the zone centre of the primitive cell are calculated in the ground state's own method and magnetic order, for a metal or an insulator. They leave out the longitudinal shift, anharmonicity and the rest of the zone, so they can't show that a crystal is stable. Against 15 or more crystals' measurements, r²SCAN's and HSE06's highest frequency was typically 2 or 3% off, more if soft. Our DFT code gives the force constants, or VASP the forces on displaced atoms, from which our own scripts take them. The scripts impose the crystal's symmetry and the acoustic sum rule, and find the modes."}, "notes": ["VASP calculated the vibrations at Γ from displacements in optB86b-vdW, for the relaxed crystal."], "structure": {"cell": {"a": 3.556, "c": 5.753}, "sites": [["In", "2b", "1/3", "2/3", 0], ["N", "2b", "1/3", "2/3", 0.3785]], "relaxed_in": "optB86b-vdW", "starting_structure": "a measured one from the Crystallography Open Database"}, "values": {"lowest_optical_vibration_at_Γ_in_cm⁻¹": 82, "highest_vibration_at_Γ_without_the_longitudinal_shift_in_cm⁻¹": 552}, "notes_on_the_results": {"notes": ["Optical vibrations at Γ in cm⁻¹, each with the element that has the largest share of its kinetic energy: 82 (×2, 92% In), 217 (99% In), 433 (89% N), 457 (×2, 89% N), 470 (×2, 92% N), 552 (99% N).", "Each element's frequency in cm⁻¹, if one of its atoms moved in every primitive cell, all in step, with the other atoms held, as a root mean square over sites and directions: In 165 and N 456. That leaves out the forces between an atom and its own copies, the nearest 3.6 Å away, so an atom that moved alone could be far faster. The root mean square of all the frequencies at Γ, with the three acoustic ones as zero, is 343 cm⁻¹."]}, "run_times": {"this_calculation": ["VASP, optB86b-vdW forces in one displaced cell for Γ phonons, 4 runs (4 atoms, 3,888 k-points): 4.1 to 7.2 min each on 16 vCPUs, summing to 22 min."]}}